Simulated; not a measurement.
{"formula": "CdZn3Se4", "space_group": "Amm2", "property": "point defect", "of": {"defect": "N on Se's site", "site": ["Se", "2b", 0.5, 0, 0.8606]}, "method": {"name": "r²SCAN+rVV10 supercell at one k-point, searched from several starting structures in PBEsol, corrected for its size, and set against HSE06's band edges", "program": "VASP 6.6.1, with our DFT code for the band edges and the permittivity, and pydefect 0.10.1 for the correction", "known_error": "Twenty-four acceptors' levels were 0.26 eV from measured ones on average, and mostly too deep, and localised holes were up to 0.8 eV too deep; formation energies were 0.5 eV off for Schottky and Frenkel pairs, nearly all in halides, and a like calculation of neutral oxygen vacancies was 0.8 eV off."}, "notes": ["N₂ is taken as no richer than at 1000 K and 1 bar, and all else is at 0 K.", "Only the nearest neighbours are listed, so longer bonds may be left out.", "The remaining notes are on the crystal's structure and ground state.", "The gap in r²SCAN+rVV10 is typically 20 to 30% too narrow, by our tests."], "caution": "Some of these results are doubtful; see the notes after them.", "structure": {"cell": {"a": 4.057, "b": 8.147, "c": 11.548}, "sites": [["Cd", "2a", 0, 0, 0], ["Zn", "2a", 0, 0, 0.4969], ["Zn", "4e", 0.5, 0.2486, 0.2477], ["Se", "2b", 0.5, 0, 0.3722], ["Se", "2b", 0.5, 0, 0.8606], ["Se", "4d", 0, 0.2381, 0.6284]], "relaxed_in": "r²SCAN+rVV10", "starting_structure": "a calculated one from the Materials Project"}, "values": {"host_band_gap_eV": 2.03, "stable_charges": [0, -1], "further_charges_may_be_stable": true, "transition_levels": [{"charges": "0/-1", "above_valence_band_eV": 0.07, "below_conduction_band_eV": 1.96}], "formation_energy_with_fermi_level_at_valence_band_top_eV": {"+1": 3.65, "0": 2.81, "-1": 2.89}, "formation_energy_with_fermi_level_in_mid_gap_eV": 1.87, "growth_for_these_energies": {"favours_the_defect": "most", "chemical_potentials_from_elements_at_0_K_eV": {"N": -1.03, "Se": -1.45}, "in_equilibrium_with": ["the phases into which the crystal would decompose, in its place", "elemental Cd", "N₂ gas at 1000 K and 1 bar", "solid CdSe from the Materials Project"]}, "unpaired_electrons": {"0": 1, "-1": 0}}, "ground_state": {"method": "r²SCAN+rVV10", "program": "our DFT code", "energy_above_hull_meV_per_atom": 19, "magnetic_order": "none"}, "notes_on_the_results": {"notes": ["Charges from +1 to −1 were calculated, in a supercell of 48 atoms whose images lie 10.8 Å apart. There, at one mean-value k-point, away from Γ, VASP relaxed twelve defect structures with PBEsol, and then, with r²SCAN+rVV10, the best at each charge that the defect held. A relaxation stops, often at its first step in the second functional, once it is predicted to gain under 4 meV more in the first or 8 meV in the second, and that gain is counted. One that runs out of steps may have up to 50 meV left. The size correction (after Kumagai and Oba) uses a static permittivity of 9.6 to 9.7 by axis. Of three sites it is on the one that is lowest at a charge of −1, by 0.12 and 0.33 eV in PBEsol. Its other charges were started only there, and on another site its levels may differ.", "Aligned by the mean electrostatic potential, HSE06's valence-band top lies 0.30 eV below r²SCAN+rVV10's, and its conduction-band bottom 0.27 eV above r²SCAN+rVV10's, whose gap is 1.46 eV with the supercell's settings. Unless it is said below, a deep level stays put while those edges move, so its depth changes by that edge's shift.", "At the level (0/−1) the hole is localised on a single N (one with 2 Cd and 2 Zn neighbours), though it is at the point of spreading. Its energy is taken from the orbital that it empties, in the distorted cell with that orbital filled, since r²SCAN would spread it out, and moves with the valence-band top from r²SCAN to HSE06. In our tests holes that spread this far over their neighbours came out 0.2 to 0.3 eV too deep in a cell of the usual size. So this acceptor may really be shallow. It isn't known whether the defect can turn positive, since no starting structure put a second hole into the first one's distortion.", "At a charge of −1, it has 2 Zn at 1.93 Å and 2 Cd at 2.16 Å, where Se had 2 Zn at 2.43 Å and 2 Cd at 2.59 Å. At a charge of 0 the defect has the localised hole. 43% of its orbital is on one N, with 13% in all on two Se and 12% in all on two Cd nearby. The N's 2 bonds to Zn, of 1.93 Å, lengthen by between 0.12 and 0.15 Å, and its 2 bonds to Cd, of 2.16 Å, lengthen by between 0.13 and 0.25 Å.", "These energies put the crystal 19 meV per atom above its competing phases of other formulas, which is within the functional's error, so it is taken as level with them, which narrows the chemical potentials' range or fixes them.", "These further numbers aren't settled. The distortion that traps the hole costs 0.72 eV, so that its light would peak at 1.24 eV.", "The remaining notes are on the crystal's structure and ground state.", "Another structure of this formula, one from the Materials Project in space group P-43m, lies 6 meV per atom below the crystal."]}, "run_times": {"this_property": ["Our DFT code, r²SCAN single point, 2 runs (8 atoms): 9 s (54 k-points) and 20 s (224 k-points) on 4 vCPUs (AMD EPYC).", "Our DFT code, r²SCAN single point with band energies, 2 runs (8 atoms, 54 k-points): 8 s (bands at 4 k-points) and 14 s (bands at 76 k-points) on 4 vCPUs (AMD EPYC).", "Our DFT code, HSE06 single point (8 atoms, 54 k-points): 24 s on 16 vCPUs (AMD EPYC).", "Our DFT code, r²SCAN single point with band energies (8 atoms, 96 k-points, bands at 4 k-points): 11 s on 4 vCPUs (Intel Xeon).", "Our DFT code, r²SCAN DFPT Γ-point phonons, permittivity and Born charges with their ground state (8 atoms, 80 k-points, 539-point k-mesh for the density and further k-points of its own for the field's response): 2.6 min on 16 vCPUs (Intel Xeon).", "pydefect, finite-size charge corrections, 14 runs: 2 to 3 s each on 4 vCPUs, summing to 30 s.", "Its runs, timed or not, include those on the perfect crystal, and any on an element, but not those behind its hull of competing phases."]}}